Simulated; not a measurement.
{"formula": "C8H16CuN8Ni", "space_group": "P-1", "property": "electric field gradients and quadrupole couplings", "method": {"name": "r²SCAN+rVV10", "program": "our DFT code", "known_error": "In our tests on 74 crystals, none a known magnet or with a U, 83 quadrupole couplings lay typically 10% from the measured ones, but small ones can be far off, and in four salts with nearly degenerate d orbitals Fe's Mössbauer splittings were mostly 1.6 to 3 times too large."}, "notes": ["The gradients are for atoms at rest. Vzz is the tensor's principal value of largest size. A coupling is the size of eQVzz/h, for the isotope's tabulated quadrupole moment Q (Stone, IAEA, INDC(NDS)-0833, 2021). A site's number counts its element's sites in the structure's order.", "The gradient at Ni is less sure than the known error says. In our repeats of gradients over 0.3 × 10²¹ V/m² that passed our other checks, our DFT code's and VASP's sizes differed by over a quarter at 17 of 48 sites of Ni and 12 of 44 of Ir, against 4% of all others.", "The gradients are those of the magnetic state, whose order, uneven filling of the orbitals or slight distortion can give a site a gradient or an asymmetry that the structure's symmetry forbids. Where it makes a site's atoms differ, the largest is given. An NQR line leaves out the hyperfine field of that order, which would split it.", "Our tests had no ²H, and no ¹⁴N in a molecule. Where water or a CH₃, NH₃ or NH₄ group turns, a measured coupling is an average, and can be far smaller.", "The remaining notes are on the crystal's structure and ground state.", "Without a U, the gap in r²SCAN+rVV10 of a compound with moments on an open d shell can be several times too narrow.", "r²SCAN+rVV10 can choose the wrong magnetic order, or give one to a crystal that really has none."], "caution": "The crystal's structure or ground state is in some doubt; see the notes after the results.", "structure": {"cell": {"a": 6.367, "b": 6.923, "c": 7.831, "alpha": 105.86, "beta": 91.54, "gamma": 107.15}, "sites": [["Cu", "1a", 0, 0, 0], ["Ni", "1h", 0.5, 0.5, 0.5], ["C", "2i", 0.2265, 0.0621, 0.7009], ["C", "2i", 0.2971, 0.2752, 0.8415], ["C", "2i", 0.2824, 0.5773, 0.4033], ["C", "2i", 0.4032, 0.247, 0.3226], ["N", "2i", 0.1132, 0.2819, 0.951], ["N", "2i", 0.1621, 0.898, 0.7937], ["N", "2i", 0.1444, 0.6174, 0.3324], ["N", "2i", 0.3412, 0.0918, 0.2037], ["H", "2i", 0.0103, 0.6997, 0.1232], ["H", "2i", 0.0805, 0.0489, 0.617], ["H", "2i", 0.0751, 0.7555, 0.7061], ["H", "2i", 0.1594, 0.4041, 0.0662], ["H", "2i", 0.3025, 0.8807, 0.844], ["H", "2i", 0.3365, 0.4028, 0.7784], ["H", "2i", 0.357, 0.042, 0.6169], ["H", "2i", 0.4436, 0.2923, 0.9275]], "relaxed_in": "r²SCAN+rVV10", "starting_structure": "a measured one from the Crystallography Open Database"}, "values": {"sites": {"Cu": {"Vzz_1e21_V_per_m2": -8.47, "asymmetry": 0.13, "Vzz_axis": "at 89° to its shortest bond (to N)", "isotope": "63Cu", "quadrupole_coupling_size_MHz": 45.0, "highest_NQR_line_MHz": 22.6}, "Ni": {"Vzz_1e21_V_per_m2": -4.41, "asymmetry": 0.12, "isotope": "61Ni", "quadrupole_coupling_size_MHz": 17.3, "highest_NQR_line_MHz": 8.66}, "C1": {"Vzz_1e21_V_per_m2": 2.92, "asymmetry": 0.3}, "C2": {"Vzz_1e21_V_per_m2": 2.74, "asymmetry": 0.13}, "C3": {"Vzz_1e21_V_per_m2": -5.63, "asymmetry": 0.09}, "C4": {"Vzz_1e21_V_per_m2": -5.58, "asymmetry": 0.08}, "N1": {"Vzz_1e21_V_per_m2": -5.84, "asymmetry": 0.43, "isotope": "14N", "quadrupole_coupling_size_MHz": 2.89, "highest_NQR_line_MHz": 2.47}, "N2": {"Vzz_1e21_V_per_m2": -5.89, "asymmetry": 0.37, "isotope": "14N", "quadrupole_coupling_size_MHz": 2.91, "highest_NQR_line_MHz": 2.46}, "N3": {"Vzz_1e21_V_per_m2": -7.64, "asymmetry": 0.19, "isotope": "14N", "quadrupole_coupling_size_MHz": 3.78, "highest_NQR_line_MHz": 3.01}, "N4": {"Vzz_1e21_V_per_m2": -7.63, "asymmetry": 0.21, "isotope": "14N", "quadrupole_coupling_size_MHz": 3.77, "highest_NQR_line_MHz": 3.03}, "H1": {"Vzz_1e21_V_per_m2": 3.16, "asymmetry": 0.12, "isotope": "2H", "quadrupole_coupling_size_MHz": 0.218, "highest_NQR_line_MHz": 0.17}, "H2": {"Vzz_1e21_V_per_m2": 2.75, "asymmetry": 0.05, "isotope": "2H", "quadrupole_coupling_size_MHz": 0.19, "highest_NQR_line_MHz": 0.145}, "H3": {"Vzz_1e21_V_per_m2": 3.41, "asymmetry": 0.1, "isotope": "2H", "quadrupole_coupling_size_MHz": 0.236, "highest_NQR_line_MHz": 0.182}, "H4": {"Vzz_1e21_V_per_m2": 3.36, "asymmetry": 0.1, "isotope": "2H", "quadrupole_coupling_size_MHz": 0.232, "highest_NQR_line_MHz": 0.18}, "H5": {"Vzz_1e21_V_per_m2": 3.37, "asymmetry": 0.11, "isotope": "2H", "quadrupole_coupling_size_MHz": 0.233, "highest_NQR_line_MHz": 0.181}, "H6": {"Vzz_1e21_V_per_m2": 2.65, "asymmetry": 0.05, "isotope": "2H", "quadrupole_coupling_size_MHz": 0.183, "highest_NQR_line_MHz": 0.14}, "H7": {"Vzz_1e21_V_per_m2": 2.71, "asymmetry": 0.06, "isotope": "2H", "quadrupole_coupling_size_MHz": 0.187, "highest_NQR_line_MHz": 0.143}, "H8": {"Vzz_1e21_V_per_m2": 2.71, "asymmetry": 0.04, "isotope": "2H", "quadrupole_coupling_size_MHz": 0.187, "highest_NQR_line_MHz": 0.142}}}, "ground_state": {"method": "r²SCAN+rVV10", "program": "our DFT code", "energy_above_hull_meV_per_atom": 163, "magnetic_order": "ferromagnetic", "kind_of_order_is_decided_in_this_method": false}, "notes_on_the_results": {"notes": ["By Löwdin's projections, Cu's d orbitals hold 9.35 electrons, and dxy + dx²−y² − (dxz + dyz)/2 − dz² is −0.54, with z along the axis of Vzz. These counts move charge from anions to cations, so they compare only between sites with like neighbours, and to about 0.03 electron. A positive imbalance makes Vzz more positive, but uneven p orbitals, which aren't counted, often outweigh it.", "The remaining notes are on the crystal's structure and ground state.", "Its volume ends 8% smaller than in the measured structure from which it began. The calculation leaves out thermal and zero-point expansion.", "The magnetic order is undecided, since the lowest states are too close to rank with confidence.", "The gap depends on the order: in r²SCAN+rVV10 and on the same k-points, another state, with opposed spins and no net moment, has a gap that is 0.06 eV wider."]}, "run_times": {"this_property": ["Our DFT code, r²SCAN+rVV10 single point with electric field gradients (34 atoms, 144 k-points, spin-polarised): 62 s on 16 vCPUs (AMD EPYC).", "Our DFT code, r²SCAN+rVV10 single point (34 atoms, 144 k-points, spin-polarised): 60 s on 16 vCPUs (AMD EPYC).", "Together these used 33 vCPU-minutes."]}}